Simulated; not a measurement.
{"formula": "BaGa2Ge2O8", "space_group": "C2/c", "property": "band gap", "method": {"name": "HSE06, without phonons or spin–orbit coupling, but for the values that name the coupling", "program": "dft", "known_error": "In our tests on crystals other than halides to which it gave 4 to 6 eV, HSE06 missed 14 measured band gaps by 0.4 eV on average, nearly always too narrow, and 28 edges of absorption by as much, either way."}, "notes": ["Coordinates of k are in the reciprocal axes of the conventional cell.", "The remaining notes are on the crystal's structure and ground state.", "A real form can lie above another if it is made at high pressure or temperature. DFT can also misrank two forms, as r²SCAN puts rutile above anatase, and hcp Co above bcc."], "structure": {"cell": {"a": 13.833, "b": 13.563, "c": 8.93, "beta": 101.08}, "sites": [["Ba", "8f", 0.1839, 0.2497, 0.2089], ["Ga", "8f", 0.0762, 0.1275, 0.5257], ["Ga", "8f", 0.134, 0.4319, 0.8858], ["Ge", "8f", 0.0769, 0.3651, 0.5183], ["Ge", "8f", 0.1419, 0.0706, 0.8964], ["O", "8f", 0.0501, 0.3714, 0.9937], ["O", "8f", 0.0572, 0.1218, 0.9974], ["O", "8f", 0.1043, 0.2486, 0.4527], ["O", "8f", 0.1203, 0.4357, 0.381], ["O", "8f", 0.1305, 0.0565, 0.3876], ["O", "8f", 0.1455, 0.3784, 0.7024], ["O", "8f", 0.146, 0.1237, 0.7202], ["O", "8f", 0.2487, 0.3792, 0.9973]], "relaxed_in": "r²SCAN", "starting_structure": "a measured one from the Crystallography Open Database"}, "values": {"band_gap_eV": 5.33, "gap_type": "indirect, but nearly direct", "valence_top_at": "zone-boundary point k = (1, 0, 0)", "conduction_bottom_at": "Γ", "least_direct_gap_eV": 5.34, "least_direct_gap_at": "Γ", "band_gap_with_spin_orbit_eV": 5.33}, "ground_state": {"method": "r²SCAN", "program": "dft", "energy_above_hull_meV_per_atom": 16, "band_gap_eV": 4.12, "magnetic_order": "none"}, "notes_on_the_results": {"notes": ["Spin–orbit coupling doesn't change the gap in r²SCAN on this structure, and so is taken not to change HSE06's.", "The remaining notes are on the crystal's structure and ground state.", "The crystal lies 16 meV per atom above another structure of this formula, a measured one (COD 2106905) in space group P2_1/c."]}, "run_times": {"this_property": ["HSE06 single point with band energies (52 atoms, 8 k-points, bands at 3 k-points): 41 s on 32 vCPUs (AMD EPYC).", "r²SCAN+SOC single point with band energies (52 atoms, 12 k-points, with a search for the band edges over many further k-points): 48 s on 16 vCPUs (AMD EPYC).", "Together these used 35 vCPU-minutes.", "Of these, the runs added for a study of the band edges with spin–orbit coupling (methods run: r²SCAN+SOC) used 13 vCPU-minutes.", "A calculation may also rest on runs that weren't added for it."]}}